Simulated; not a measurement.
{"formula": "EuPtAs", "space_group": "I4_1md", "property": "surface energy and work function", "of": {"face": "(0 0 1)", "terminations": ["Pt, with Eu at 1.25 Å beneath it as cut", "As, with Eu at 1.23 Å beneath it as cut"]}, "method": {"name": "r²SCAN on a slab", "program": "dft", "known_error": "In our r²SCAN tests on four faces of Fe and Ni, work functions were 0.25 to 1.0 eV too low, and Fe's mean surface energy matched measurement; other magnets' are untested."}, "notes": ["The slab was started in the crystal's magnetic order, and no other was tried at the face.", "The surface stress is rough: in our test on one face of a metal, it went from 0.8 to 1.9 N/m with the mesh and the thickness.", "The moments are sizes, for each element's outermost atoms, however deep those lie. Each is within a sphere whose radius is about 0.4 of its atom's shortest bond, so a change in that bond at the face changes the value by that alone.", "The cut breaks 11.3 Eu–As (3.29 Å), 11.3 Eu–Pt (3.27 Å) and 11.3 Pt–As (2.46 Å) bonds per nm², for the two new faces together.", "The slab's two sides differ, so its energy and stress are their means, and any pair of numbers is in the order of the terminations.", "The slab is bare and stoichiometric. A learned potential (PET-OMat) chose its cut and starting positions, from which r²SCAN relaxed it, with its middle held. A reconstruction may have been missed, and no other thickness was tried.", "The values leave out spin–orbit coupling.", "The remaining notes are on the crystal's structure and ground state.", "r²SCAN can make the volume of a compound of divalent Eu 5% too small. It also binds trivalent Eu too weakly, by about 0.6 eV for each Eu atom beyond its usual error, in our test against measurement.", "r²SCAN puts europium's filled 4f states too high, which often closes a gap.", "r²SCAN can choose the wrong magnetic order in a metal."], "caution": "The crystal's structure or ground state is in some doubt; see the notes after the results.", "structure": {"cell": {"a": 4.215, "c": 14.988}, "sites": [["Eu", "4a", 0, 0, 0], ["Pt", "4a", 0, 0, 0.4166], ["As", "4a", 0, 0, 0.5817]], "relaxed_in": "r²SCAN", "starting_structure": "a calculated one from the Materials Project", "slab": {"atoms": 48, "thickness_A": 15.0, "surface_cell": {"a": 8.43, "b": 8.43, "gamma": 90.0}}}, "values": {"mean_surface_energy_J_per_m2": 1.43, "work_function_eV": [3.92, 4.92], "mean_tensile_surface_stress_averaged_over_directions_N_per_m": 0.7, "outer_atoms_move_out_from_slab_middle_A": [{"Pt": -0.19}, {"As": -0.15}], "moment_within_spheres_of_topmost_atoms_μB": [{"Eu": 6.79}, {"Eu": 6.69}], "their_moment_within_spheres_in_the_crystal_μB": [{"Eu": 6.74}, {"Eu": 6.74}]}, "ground_state": {"method": "r²SCAN", "program": "dft", "energy_above_hull_meV_per_atom": 0, "magnetic_order": "antiferromagnetic", "kind_of_order_is_decided_in_this_method": false}, "notes_on_the_results": {"notes": ["Another cut of this face gives 1.38 J/m², as the mean of its two sides.", "Another cut of this face gives 1.3 J/m², as the mean of its two sides.", "The remaining notes are on the crystal's structure and ground state.", "The magnetic order is undecided, since the lowest states are too close to rank with confidence.", "Spin–orbit coupling takes the ground state's density of states at the Fermi level from 0.73 to 1.20 per eV per atom. So large a change may come from a sharp peak, and is then unreliable."]}, "run_times": {"this_property": ["The learned potential PET-OMat, first guess at the structure, which DFT may not use (24 atoms): 10 s on 4 vCPUs (AMD EPYC).", "The learned potential PET-OMat, screening and relaxations of candidate slabs, 3 runs (at most 96 atoms): from 58 s (1 face) to 2.7 min (10 faces) on 16 vCPUs, summing to 4.8 min.", "r²SCAN relaxation in a fixed cell, 5 runs (48 atoms, spin-polarised, cell with vacuum): from 2.2 min (25 k-points, 4 steps) to 15 min (25 k-points, 6 steps) on 16 vCPUs, summing to 38 min.", "r²SCAN single point, 8 runs (spin-polarised): from 2.4 min (24 atoms, 441 k-points) to 13 min (48 atoms, 49 k-points, cell with vacuum) on 16 vCPUs, summing to 59 min.", "Together these used 27 vCPU-hours.", "These runs were for 5 cuts of its faces together."]}}